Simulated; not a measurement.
{"formula": "GaP", "space_group": "F-43m", "property": "a dopant's or impurity's charge states, levels and formation energy", "of": {"defect": "interstitial Si"}, "series": ["Guests between the atoms in GaP (F-43m)", "Si between the atoms in different crystals"], "results": {"r²SCAN": {"method": {"name": "r²SCAN supercell at one k-point, searched from several starting structures in PBEsol, with more supplied afterwards, corrected for its size, and set against HSE06's band edges, with the energies of the states that are stable or nearly so from a larger supercell of 128 atoms", "program": "VASP 6.6.1 for the supercells and the alignment of the band edges, and our DFT code for the host's permittivities, gap in HSE06 and competing phases, with our own scripts for the search, the relaxations and the size correction", "known_error": "As it's run here, against 10 measured levels of interstitials (all in Si or Ge), this method was 0.08 eV off on average, or 7% of the gap (18% at worst), where guessing mid-gap is 27% off. Any that it didn't find in the gap (2) count as at its edge. That passed our mark. The tests of the method as it's run here weren't blind: the calculation, and our rules for which values count, were refined after results on those cases had been seen, though nothing was fitted to them. Formation energies were checked only for 8 interstitial 3d metals in Si, and were 0.43 eV (16%) from measured ones on average, and mostly too low.", "formation_energies": "They are VASP's, all shifted by under 0.01 eV, which is our DFT code's difference from it on single points at a charge of 0, each with its own elements. That is because VASP's PAW files here are lighter."}, "values": {"host_band_gap_in_HSE06_eV": 2.26, "stable_charges": [2, 0, -2], "further_charges_may_be_stable": true, "transition_levels": [{"charges": "+2/0", "above_valence_band_eV": 1.0, "below_conduction_band_eV": 1.26}, {"charges": "0/-2", "above_valence_band_eV": 1.73, "below_conduction_band_eV": 0.53}], "formation_energy_with_fermi_level_at_valence_band_top_eV": {"+2": 2.51, "+1": 3.88, "0": 4.51, "-1": 6.33, "-2": 7.97}, "formation_energy_with_fermi_level_in_mid_gap_eV": 4.51, "growth_for_these_energies": {"favours_the_defect": "most", "chemical_potentials_from_elements_at_0_K_eV": {"Si": 0.0}, "in_equilibrium_with": ["elemental Si"]}}, "bader_charges": {"method": "Bader's partition of r²SCAN's density in our DFT code, on VASP's structures and spins, in units of e. They are usually much smaller than formal charges.", "by_the_cell's_charge": {"+3": {"guest": 1.95, "nearest_neighbours": [{"element": "P", "count": 4, "mean_charge": -1.1, "in_the_perfect_crystal": -0.92}]}, "+2": {"guest": 0.93, "nearest_neighbours": [{"element": "P", "count": 4, "mean_charge": -0.98, "in_the_perfect_crystal": -0.92}]}, "0": {"guest": 0.06, "nearest_neighbours": [{"element": "Ga", "count": 4, "mean_charge": 0.74, "in_the_perfect_crystal": 0.92}, {"element": "P", "count": 1, "mean_charge": -0.76, "in_the_perfect_crystal": -0.92}]}, "−2": {"guest": -0.18, "nearest_neighbours": [{"element": "Ga", "count": 4, "mean_charge": 0.68, "in_the_perfect_crystal": 0.92}]}}}, "second_code": {"method": "Our DFT code repeated the stable states in r²SCAN as single points on VASP's structures and spins, with its own PAW files and its own energies of the elements. It then searched each for a lower electronic state, with the spin free and the atoms held. The structures, the band edges, any change in a larger supercell and any hydrogen-like estimate are taken from the first calculation, so those aren't checked.", "levels_above_valence_band": {"(+2/0)": {"VASP_eV": 1.0, "dft_eV": 1.02, "difference_as_percent_of_the_gap": 0.8}, "(0/−2)": {"VASP_eV": 1.73, "dft_eV": 1.72, "difference_as_percent_of_the_gap": -0.6}}, "formation_energy_from_the_elements_in_mid_gap": {"VASP_eV": 4.51, "dft_eV": 4.51, "difference_as_percent": 0.0}, "search_by_charge": {"+3": "It found no state more than 0.05 eV lower.", "+2": "It found no state more than 0.05 eV lower.", "0": "It found no state more than 0.05 eV lower.", "−2": "It found no state more than 0.05 eV lower."}}, "g0w0": {"method": "Our DFT code ran G₀W₀ from r²SCAN, without spin–orbit coupling, on the host's own cell, with a k-mesh of 4×4×4, and on the defect's closed shells, with the supercell's 54 sites and one k-point. A closed shell's quasiparticle gives the level with the atoms held, and our own code corrects that for the cell's size, taking its charge as a point. VASP's energy of the relaxation that follows is added where an electron leaves, and subtracted where one arrives. A level that takes several electrons at once is the mean of its steps. These levels weren't converged in the cell's size or checked against measurements, and a d or f level can depend strongly on the functional from which G₀W₀ starts.", "levels": {"(+2/0)": {"r²SCAN's_level_as_percent_of_HSE06's_gap": 44, "G₀W₀'s_level_above_its_valence_band_eV": 1.07, "as_percent_of_its_gap": 45, "steps": [{"from_charge": 2, "to_charge": 1, "G₀W₀'s_level_with_the_atoms_held_eV": 1.64, "r²SCAN's_relaxation_energy_eV": 0.12, "change_in_a_larger_supercell_eV": -0.04}, {"from_charge": 0, "to_charge": 1, "G₀W₀'s_level_with_the_atoms_held_eV": 0.31, "r²SCAN's_relaxation_energy_eV": 0.47, "change_in_a_larger_supercell_eV": -0.1, "doubt": "The guest has a host atom's site at a charge of 0 but not at +1, so this relaxation energy includes that rearrangement."}]}, "(0/−2)": {"r²SCAN's_level_as_percent_of_HSE06's_gap": 77, "G₀W₀'s_level_above_its_valence_band_eV": 1.88, "as_percent_of_its_gap": 78, "steps": [{"from_charge": 0, "to_charge": -1, "G₀W₀'s_level_with_the_atoms_held_eV": 2.25, "r²SCAN's_relaxation_energy_eV": 0.22, "further_fall_to_the_orientation_as_found_eV": 0.08, "note": "That relaxation is to the final state as relaxed again from its copy nearest the initial structure. The further fall is probably an artefact of this supercell and its k-point. It enters the level as a relaxation does, since the larger supercell's change counts from the orientation as found.", "change_in_a_larger_supercell_eV": 0.04}, {"from_charge": -2, "to_charge": -1, "G₀W₀'s_level_with_the_atoms_held_eV": 1.5, "r²SCAN's_relaxation_energy_eV": 0.1, "doubt": "Relaxed from its copy nearest the initial structure, the final state lies 0.44 eV higher in this supercell, so the relaxation energy is unsure by at least that difference.", "change_in_a_larger_supercell_eV": 0.16}]}}}}, "HSE06": {"method": {"name": "HSE06 supercell at one k-point, with the atoms relaxed from where r²SCAN left them after a search in PBEsol, and from the structures that were supplied afterwards, and corrected for its size, with r²SCAN's changes of energy in a larger supercell of 128 atoms", "program": "Our DFT code, after the semilocal runs in VASP 6.6.1, with our own scripts for the search, the relaxations and the size correction", "known_error": "As it's run here, against 9 measured levels of interstitials (all in Si or Ge), this method was 0.13 eV off on average, or 12% of the gap (28% at worst), where guessing mid-gap is 26% off. Any that it didn't find in the gap (2) count as at its edge. That missed our pass mark, since it lacked over a fifth of the levels. It gave no value for 1 more. The tests of the method as it's run here weren't blind: the calculation, and our rules for which values count, were refined after results on those cases had been seen, though nothing was fitted to them."}, "values": {"host_band_gap_eV": 2.26, "stable_charges": [2, 0, -2], "further_charges_may_be_stable": true, "transition_levels": [{"charges": "+2/0", "above_valence_band_eV": 1.06, "below_conduction_band_eV": 1.2}, {"charges": "0/-2", "above_valence_band_eV": 1.75, "below_conduction_band_eV": 0.51}]}}, "DD-RSH-CAM": {"method": {"name": "DD-RSH-CAM supercell at one k-point, with the atoms relaxed from where r²SCAN left them after a search in PBEsol, and from the structures that were supplied afterwards, and corrected for its size, with r²SCAN's changes of energy in a larger supercell of 128 atoms", "program": "Our DFT code, after the semilocal runs in VASP 6.6.1, with our own scripts for the search, the relaxations and the size correction", "known_error": "As it's run here, against 9 measured levels of interstitials (all in Si or Ge), this method was 0.23 eV off on average, or 20% of the gap (54% at worst), and mostly too high, where guessing mid-gap is 26% off. Any that it didn't find in the gap (2) count as at its edge. That missed our pass mark, since it lacked over a fifth of the levels. It gave no value for 1 more. The tests of the method as it's run here weren't blind: the calculation, and our rules for which values count, were refined after results on those cases had been seen, though nothing was fitted to them."}, "values": {"host_band_gap_eV": 2.31, "stable_charges": [2, 0, -2], "further_charges_may_be_stable": true, "transition_levels": [{"charges": "+2/0", "above_valence_band_eV": 1.2, "below_conduction_band_eV": 1.11}, {"charges": "0/-2", "above_valence_band_eV": 1.82, "below_conduction_band_eV": 0.49}]}}}, "formation_energy_from_the_elements_in_mid_gap": {"about": "The guest comes from its element at 0 K, and any atom that it replaces returns to its own, so no compound limits their chemical potentials. The Fermi level is in the middle of HSE06's gap, and each method has its own lowest charge there. The elements have r²SCAN's structures and magnetic orders in each method, but for weak moments and moves worth under 0.05 eV, and any change that r²SCAN found in a larger supercell is added in each. Unless it's noted otherwise, the r²SCAN and rev-vdW-DF2 values are VASP's, shifted by our DFT code's difference from it on single points in r²SCAN. The HSE06 value comes from the same code and supercells as its levels, with no dispersion forces. The rev-vdW-DF2 value comes from single points in VASP on r²SCAN's structures and spins, at each charge within 0.5 eV of the lowest in r²SCAN. HSE06's and rev-vdW-DF2's formation energies haven't been checked against measurements.", "r²SCAN": {"program": "VASP, shifted towards our DFT code", "charge": 0, "energy_eV": 4.51}, "HSE06": {"program": "our DFT code", "charge": 0, "energy_eV": 4.58, "by_charge_with_fermi_level_at_valence_band_top_eV": {"+2": 2.46, "0": 4.58, "−2": 8.08}}, "rev-vdW-DF2": {"program": "VASP, shifted towards our DFT code", "charge": 0, "energy_eV": 4.17}, "agreement": {"on_the_sign": "they agree", "spread_eV": 0.41, "spread_as_percent_of_the_mean_size": 9}}, "explaining_quantities": {"about": "These are for the first supercell, and the charges that came out stable, except those whose energy is only an estimate. Each functional relaxes from the last one's structure, and stops once it's predicted to gain under 8 meV more (16 in r²SCAN, after its first step), so distances may be a few hundredths of an Å off its own minimum, or still the last one's. One k-point can split bonds that should be equal, by as much as 6% for a soft centre in a narrow gap, and so a splitting of that size doesn't show a real distortion. A guest's move off its site may be false too. Orbitals are Kohn–Sham ones at the supercell's one k-point, which misses the band edges, and count from that functional's own valence-band top with no correction for the cell's charge, so they aren't transition levels. The nearest atoms needn't all be bonded.", "host_band_edges_on_r²SCAN's_structure_with_the_mean_potentials_aligned": {"r²SCAN": {"valence_band_top_eV": 0.0, "conduction_band_bottom_eV": 1.85}, "HSE06": {"valence_band_top_eV": -0.25, "conduction_band_bottom_eV": 2.01}}, "host_static_permittivity_in_r²SCAN_principal_values": [11.4, 11.4, 11.4], "r²SCAN": {"moments_and_shares": "within VASP's atomic spheres", "by_charge": {"+3": {"is_settled": false, "nearest_atoms_Å": {"P": [2.27, 2.27, 2.34, 2.34]}, "largest_move_of_a_host_atom_Å": 2.83, "the_cell's_moment_μB": 1, "moment_on_the_guest_μB": 0.01, "highest_filled_orbital": {"eV": 0.34, "percent_on_the_guest": 2}, "lowest_empty_orbital": {"eV": 0.62, "percent_on_the_guest": 2}}, "+2": {"no_atom_moved_in_this_functional": true, "nearest_atoms_Å": {"P": [2.33, 2.34, 2.36, 2.36], "Ga": [2.86, 2.86, 2.87, 2.87, 2.87, 2.87]}, "largest_move_of_a_host_atom_Å": 0.15, "the_cell's_moment_μB": 0, "highest_filled_orbital": {"eV": 0.06, "percent_on_the_guest": 22}, "lowest_empty_orbital": {"eV": 1.65, "percent_on_the_guest": 22}}, "0": {"nearest_atoms_Å": {"P": [2.29], "Ga": [2.35, 2.39, 2.46, 2.58]}, "largest_move_of_a_host_atom_Å": 2.37, "the_cell's_moment_μB": 0, "highest_filled_orbital": {"eV": 0.24, "percent_on_the_guest": 6}, "lowest_empty_orbital": {"eV": 1.63, "percent_on_the_guest": 4}}, "-2": {"nearest_atoms_Å": {"Ga": [2.33, 2.33, 2.33, 2.35]}, "largest_move_of_a_host_atom_Å": 4.04, "the_cell's_moment_μB": 0, "highest_filled_orbital": {"eV": 0.83, "percent_on_the_guest": 0}, "lowest_empty_orbital": {"eV": 2.28, "percent_on_the_guest": 1}}}}, "HSE06": {"moments_and_shares": "Hirshfeld's and Voronoi's, in our DFT code", "by_charge": {"+3": {"is_settled": false, "nearest_atoms_Å": {"P": [2.26, 2.26, 2.33, 2.34]}, "largest_move_of_a_host_atom_Å": 2.83, "the_cell's_moment_μB": 1, "moment_on_the_guest_μB": 0.02, "highest_filled_orbital": {"eV": 0.52, "percent_on_the_guest": 2}, "lowest_empty_orbital": {"eV": 1.12, "percent_on_the_guest": 2}}, "+2": {"nearest_atoms_Å": {"P": [2.34, 2.34, 2.36, 2.37], "Ga": [2.86, 2.87, 2.87, 2.87, 2.87, 2.88]}, "largest_move_of_a_host_atom_Å": 0.15, "the_cell's_moment_μB": 0, "highest_filled_orbital": {"eV": 0.17, "percent_on_the_guest": 17}, "lowest_empty_orbital": {"eV": 2.13, "percent_on_the_guest": 20}}, "0": {"nearest_atoms_Å": {"P": [2.29], "Ga": [2.35, 2.39, 2.46, 2.6]}, "largest_move_of_a_host_atom_Å": 2.37, "the_cell's_moment_μB": 0, "highest_filled_orbital": {"eV": 0.25, "percent_on_the_guest": 9}, "lowest_empty_orbital": {"eV": 2.13, "percent_on_the_guest": 8}}, "-2": {"nearest_atoms_Å": {"Ga": [2.34, 2.34, 2.34, 2.36]}, "largest_move_of_a_host_atom_Å": 4.04, "the_cell's_moment_μB": 0, "highest_filled_orbital": {"eV": 0.84, "percent_on_the_guest": 0}, "lowest_empty_orbital": {"eV": 2.71, "percent_on_the_guest": 1}}}}, "DD-RSH-CAM": {"moments_and_shares": "Hirshfeld's and Voronoi's, in our DFT code", "by_charge": {"+3": {"is_settled": false, "nearest_atoms_Å": {"P": [2.25, 2.26, 2.33, 2.33]}, "largest_move_of_a_host_atom_Å": 2.82, "the_cell's_moment_μB": 1, "moment_on_the_guest_μB": 0.03, "highest_filled_orbital": {"eV": 0.58, "percent_on_the_guest": 2}, "lowest_empty_orbital": {"eV": 1.3, "percent_on_the_guest": 3}}, "+2": {"no_atom_moved_in_this_functional": true, "nearest_atoms_Å": {"P": [2.33, 2.34, 2.36, 2.36], "Ga": [2.86, 2.86, 2.87, 2.87, 2.87, 2.87]}, "largest_move_of_a_host_atom_Å": 0.15, "the_cell's_moment_μB": 0, "highest_filled_orbital": {"eV": 0.16, "percent_on_the_guest": 17}, "lowest_empty_orbital": {"eV": 2.23, "percent_on_the_guest": 20}}, "0": {"nearest_atoms_Å": {"P": [2.29], "Ga": [2.36, 2.47, 2.59]}, "largest_move_of_a_host_atom_Å": 2.37, "the_cell's_moment_μB": 0, "highest_filled_orbital": {"eV": 0.3, "percent_on_the_guest": 9}, "lowest_empty_orbital": {"eV": 2.24, "percent_on_the_guest": 8}}, "-2": {"nearest_atoms_Å": {"Ga": [2.34, 2.34, 2.34, 2.36]}, "largest_move_of_a_host_atom_Å": 4.04, "the_cell's_moment_μB": 0, "highest_filled_orbital": {"eV": 0.82, "percent_on_the_guest": 0}, "lowest_empty_orbital": {"eV": 2.77, "percent_on_the_guest": 2}}}}}, "structure": {"host": {"relaxed_in": "r²SCAN", "relaxed_by": "our DFT code", "cell": {"a": 5.452}, "sites": [["Ga", "4a", 0, 0, 0], ["P", "4c", 0.25, 0.25, 0.25]], "starting_structure": "a measured one from the Crystallography Open Database"}, "defect_in_r²SCAN": {"supercell_vectors_Å": [[-8.178, 0.0, 8.178], [0.0, 8.178, 8.178], [-8.178, 8.178, 0.0]], "the_16_nearest_atoms_from_the_guest_by_charge_Å": {"+3, not settled": [["P", 1.26, -1.33, -1.34], ["P", 1.25, 1.34, 1.34], ["P", -1.42, 1.31, -1.32], ["P", -1.39, -1.33, 1.33], ["Ga", -2.94, 0.0, 0.01], ["Ga", 2.63, -2.71, 0.04], ["Ga", 2.63, 0.05, -2.72], ["Ga", 2.64, -0.03, 2.72], ["Ga", 2.64, 2.72, -0.04], ["Ga", -0.11, -2.72, -2.74], ["Ga", -0.1, 2.75, 2.73], ["Ga", -0.05, 2.78, -2.78], ["Ga", -0.05, -2.78, 2.78], ["Ga", -2.84, -2.86, -0.05], ["Ga", -2.83, 0.06, 2.87], ["Ga", -2.85, 2.87, 0.04]], "+2": [["P", 1.35, 1.33, -1.35], ["P", -1.36, 1.33, 1.36], ["P", 1.36, -1.37, 1.37], ["P", -1.36, -1.37, -1.36], ["Ga", 0.0, -2.86, 0.01], ["Ga", -0.01, 2.86, 0.0], ["Ga", -0.01, 0.0, -2.87], ["Ga", 2.87, 0.0, 0.0], ["Ga", -2.87, -0.01, -0.01], ["Ga", -0.01, 0.0, 2.87], ["P", 1.38, -4.11, -1.38], ["P", 1.38, 4.11, 1.38], ["P", -1.39, -4.11, 1.39], ["P", 4.11, -1.39, -1.38], ["P", -1.39, 4.11, -1.39], ["P", 4.11, 1.39, 1.39]], "0": [["P", 0.22, -0.82, 2.12], ["Ga", -1.27, -1.35, -1.44], ["Ga", -1.33, 1.5, 1.3], ["Ga", 1.57, 1.37, -1.3], ["Ga", 2.17, -0.93, 1.05], ["P", -2.69, -2.64, -0.09], ["P", -2.61, 0.08, -2.74], ["P", -2.69, 0.12, 2.7], ["P", 0.14, 2.75, -2.68], ["P", 0.09, 2.81, 2.65], ["P", 0.08, -2.66, -2.83], ["P", -2.69, 2.84, -0.04], ["P", -0.2, -2.79, 2.78], ["P", 2.9, -2.69, -0.14], ["P", 2.84, 0.08, -2.78], ["P", 2.89, 2.84, -0.04]], "-2": [["Ga", -1.33, -1.38, -1.33], ["Ga", 1.37, 1.33, -1.35], ["Ga", -1.35, 1.33, 1.37], ["Ga", 1.35, -1.37, 1.35], ["P", 0.0, 2.7, 2.74], ["P", 2.74, 2.7, 0.01], ["P", -2.68, 2.77, 0.05], ["P", 0.05, 2.77, -2.68], ["P", -2.72, -0.02, 2.73], ["P", 2.73, -0.03, -2.72], ["P", 2.74, -0.03, 2.74], ["P", -2.68, -2.82, 0.02], ["P", 0.02, -2.82, -2.68], ["P", 2.74, -2.77, 0.03], ["P", 0.03, -2.77, 2.74], ["P", -3.51, -0.42, -1.92]]}}}, "notes": {"on all the methods": ["Charges from +4 to −2 were calculated, in a supercell of 54 atoms whose images lie 11.6 Å apart. There, at one mean-value k-point, away from Γ, VASP relaxed 126 defect structures with PBEsol, and then, with r²SCAN, the best at each charge that the defect held. A relaxation stops, often at its first step in the second functional, once it is predicted to gain under 4 meV more in the first or 8 meV in the second (16 after its first step), and that gain is counted. One that runs out of steps may have up to 50 meV left. The size correction (after Kumagai and Oba) uses a static permittivity of 11.4. Of the structures in PBEsol, 72 began from random places, at charges of +3, +2, +1, 0, −1 and −2, and seven of these came to no usable end. Where PBEsol left other forms near the best there, the lowest few were relaxed in r²SCAN too. Last, nine in PBEsol began from the best structure of a nearby charge. That stage, with its finds carried to nearby charges, lowered the first supercell's own state by 0.05 eV at 0 and 0.63 eV at −2. After all that, two more structures were supplied, since other runs of ours suggested a lower state or a further stable charge. At 0 there was one that we had reached by relaxations, at this charge or others, from a structure that a separate search of ours by DFT had found for the same defect in another supercell. At −2 there was one that we had reached by relaxations, at this charge or others, from a starting structure with the guest in a host atom's place and that atom beside it. Each was relaxed in r²SCAN in the first supercell and, if it was sound there, in the larger one, which decides. That lowered r²SCAN's own state by 0.27 eV at 0 and 0.17 eV at −2. Each form that we had reached so was also tried in PBEsol at any nearby charge where it seemed promising, and only the best were supplied.", "But for what was supplied, only its likeliest places and some random ones were calculated, so a lower one may have been missed.", "A guest that takes a host atom's site, and leaves that atom between the others, can count as this defect too, but the search often misses such forms. The values aren't compared with those of the two as separate defects, which may cost less.", "At a charge of +3 it has in effect taken one Ga's site in the first supercell, so the atom without a site is the host's.", "At a charge of 0 and −2 it has in effect taken one P's site in the first supercell, so the atom without a site is the host's.", "Only the nearest neighbours are listed, so longer bonds may be left out.", "Every value leaves out spin–orbit coupling, which in r²SCAN narrows the host's gap by 0.03 eV (1%).", "The host was relaxed with its symmetry kept. On a coarser k-mesh that both codes took, VASP's gap with the supercell's PAW files differs from our DFT code's in HSE06 by +0.000 eV (+0.0%), and in DD-RSH-CAM by +0.011 eV (+0.5%).", "DD-RSH-CAM's share of exact exchange comes from the electronic permittivity in r²SCAN, and wasn't made self-consistent. Fitted to the screening in the random-phase approximation on r²SCAN's bands, its inverse range is 1.25 Å⁻¹.", "The search can still miss a lower structure. In 91 settled defects of a random sample, twelve further random starting structures at each charge that they held lowered the least energy at some Fermi level by over 0.1 eV in 11, in r²SCAN's first supercell. The median of those falls was 0.4 eV (17% of the gap), and the largest 1.9 eV. Counting unstable charges too, 27 of 424 states fell by over 0.1 eV. This record's values include no such further random structures.", "At a charge of 0, the stage with random starts replaced the search's earlier state, for a gain of under 0.5 eV. That earlier state didn't go on to any larger supercell or hybrid, where it could be the lower. ", "To scale any error here, 0.1 eV is 4.4% of this crystal's gap in HSE06. The tests and other runs of ours that the methods' notes cite mostly used earlier builds of the programs."], "on r²SCAN": ["Aligned by the mean electrostatic potential, HSE06's valence-band top lies 0.25 eV below r²SCAN's, and its conduction-band bottom 0.16 eV above r²SCAN's, whose gap is 1.85 eV with the supercell's settings. Unless it is said below, a deep level stays put while those edges move, so its depth changes by that edge's shift.", "With r²SCAN, VASP also relaxed the states that are stable or nearly so in a larger supercell, of 128 atoms whose images lie 15.4 Å apart, and corrected them likewise. That changed their energies by +0.04 eV at +3, +0.09 eV at +2, +0.05 eV at +1, +0.13 eV at +1 with the electron trapped, −0.05 eV at 0, −0.01 eV at −1 and +0.15 eV at −2. The results include those changes, while the structures and the relaxation that follows a capture are the first cell's. Any other charge takes the change of the nearest one that was repeated without a trapped carrier. Counting from the valence-band top, the first cell alone gave (+3/+2) at 0.03 eV; (+2/0) at 1.07 eV; (0/−2) at 1.63 eV. Not all of that is settled. A still larger cell might move (0/−2) by up to as much again, either way.", "The level (+2/0) takes more than one electron at once (negative U), and there the charge +1 lies 0.37 eV higher. The level (0/−2) takes more than one electron at once, but there the charge −1 lies 0.09 eV higher, so near that a negative U isn't shown.", "At a charge of +2, it has 4 P at 2.33 to 2.36 Å. At a charge of +3, with one unpaired electron and 35% of the atoms' spin on one Ga, it has 4 P at 2.27 to 2.34 Å, and one Ga atom has moved 2.8 Å away from it. At a charge of 0, it has 1 P at 2.29 Å and 4 Ga at 2.35 to 2.58 Å, and one P atom has moved 2.4 Å away from it, and two P have formed a bond of 2.12 Å. At a charge of −2, it has 4 Ga at 2.34 Å, and one P atom has moved 4.0 Å away from it, and two P have formed a bond of 2.25 Å.", "Of that relaxation, 0.06 eV is the correction for the cell's size, mostly for the ions' polarisation beyond it. The motion and its forces are only those within the cell. By the forces that set off that motion, the phonons' mean energy is 29 meV, and so the Huang–Rhys factor is 5.4. That makes the band 0.16 eV wide at half its height in the cold, and 0.22 eV at 300 K. The two states' parabolas cross 2.3 eV up, which is the classical barrier to capture without light. Any error in HSE06's gap passes into these energies. That isn't among the levels above, since the state at a charge of +1 misses being stable by 0.37 eV where it comes nearest. In that state, with one unpaired electron and 45% of the atoms' spin on one Si and one Ga, it has 4 P at 2.29 to 2.42 Å and 1 Ga at 2.72 Å. Stiff modes rule the phonons' mean energy, so the Huang–Rhys factor is a lower bound. In our tests of an earlier version of this method in GaN, emission peaks were 0.15 to 0.9 eV too low, or 4 to 26% of its gap.", "At a charge of +3 the last hole lies on the host, is repelled by the defect, and is bound by less than the valence-band top moves from r²SCAN to HSE06, so that charge isn't counted. Whether a charge more positive than +2 is stable isn't known, since that turns on an energy that this method can't give.", "These numbers aren't settled, and are only for information. With the Fermi level at the valence-band top, the formation energy came out at 3.04 eV at a charge of +4 and 2.43 eV at +3. Counted from the valence-band top, the runs put the level (+3/+2) at 0.08 eV.", "The chemical potentials rest on energies at 0 K in r²SCAN, by our DFT code, of the elements, the host and any competing phases, each relaxed within its symmetry and searched for lower magnetic states in small cells. Those phases were picked from lists of known and predicted crystals by earlier calculations and learned potentials' estimates, so one may have been missed. Unmeasured cells that seem to be only the host with a little of the guest weren't counted."], "on HSE06": ["Our DFT code then relaxed the perfect cell and ten of the defect's structures in HSE06, on the same lattice. The perfect cell's atoms hardly moved. The valence-band top is the perfect cell's highest level, moved by HSE06's step from its k-point to the true top, and the gap of 2.3 eV is HSE06's by our DFT code.", "A charge of +3 isn't counted, since in r²SCAN the last carrier at +3 lies on the host, and is repelled by the defect.", "At each structure's end our DFT code searched for a lower electronic state, with the net spin free. The atoms were held in that search, so it can miss a state that is lower only once they have moved. For the states that count it found none more than 0.03 eV lower.", "Last, this hybrid relaxed the defect straight from each supplied structure. At 0 and −2 that gave the state that counts, whose gain on relaxing is from there.", "With r²SCAN, VASP also relaxed the states that are stable or nearly so in a larger supercell, of 128 atoms whose images lie 15.4 Å apart, and corrected them likewise. That changed their energies by +0.04 eV at +3, +0.09 eV at +2, +0.05 eV at +1, −0.05 eV at 0, −0.01 eV at −1 and +0.15 eV at −2. HSE06 wasn't run in that cell, and its energies at those charges are given the same changes. A still larger cell might move a level by up to as much again, either way. Any other charge takes the change of the nearest one that was repeated without a trapped carrier. Where its own electron is spread and not trapped, that state takes the change of the one without it.", "As the Fermi level rises through the gap, the defect's charge seems to go from +3 to +2, then 0, then −2. (+3/+2) isn't settled, and came out 0.11 eV above the valence-band top and 2.15 eV below the conduction-band bottom. (+2/0) lies 1.06 eV above the valence-band top and 1.20 eV below the conduction-band bottom. It takes more than one electron at once (negative U), and there the charge +1 lies 0.36 eV higher. (0/−2) lies 1.75 eV above the valence-band top and 0.51 eV below the conduction-band bottom. It takes more than one electron at once (negative U), and there the charge −1 lies 0.17 eV higher.", "Counting from the valence-band top, the study from r²SCAN's energies, in the same gap, has (+3/+2) at 0.08 eV; (+2/0) at 1.00 eV; (0/−2) at 1.73 eV. Not all of that study's levels are settled.", "At a charge of +2, it has 4 P at 2.34 to 2.37 Å. At a charge of +3, with one unpaired electron, it has 4 P at 2.26 to 2.34 Å, and one Ga atom has moved 2.8 Å away from it. At a charge of 0, it has 1 P at 2.29 Å and 4 Ga at 2.35 to 2.60 Å, and one P atom has moved 2.4 Å away from it, and two P have formed a bond of 2.12 Å. At a charge of −2, it has 4 Ga at 2.34 Å, and one P atom has moved 4.0 Å away from it, and two P have formed a bond of 2.26 Å.", "The defect's own relaxation in HSE06 gained 0.01 eV at +4, 0.01 eV at +3, 0.00 eV at +2, 0.01 eV at +1, 0.01 eV at 0, 0.01 eV at −1 and 0.01 eV at −2.", "The following capture's numbers are only for information, and aren't settled, since one of its two states isn't counted as stable. At a charge of +1 the defect can capture a hole from the valence-band top, which frees 1.42 eV. The atoms then move, by 1.5 amu^½ Å in mass-weighted distance, and give 0.16 eV to phonons, so the emission peaks at 1.26 eV. Of that relaxation, 0.06 eV is the correction for the cell's size, mostly for the ions' polarisation beyond it. The motion and its forces are only those within the cell. By the forces that set off that motion, the phonons' mean energy is 30 meV, and so the Huang–Rhys factor is 5.5. That makes the band 0.17 eV wide at half its height in the cold, and 0.23 eV at 300 K. The two states' parabolas cross 2.4 eV up, which is the classical barrier to capture without light. Any error in HSE06's gap passes into these energies. This capture is at the level (+2/+1), 1.42 eV above the valence-band top and 0.84 eV below the conduction-band bottom. That isn't among the levels above, since the state at a charge of +1 misses being stable by 0.36 eV where it comes nearest. In that state, with one unpaired electron, it has 4 P at 2.29 to 2.48 Å and 2 Ga at 2.71 to 2.80 Å.", "That near the valence-band top, and at so high a charge, (+3/+2) may not lie in the gap at all, given the error of the correction for the cell's size."], "on DD-RSH-CAM": ["Our DFT code then relaxed the perfect cell and ten of the defect's structures in DD-RSH-CAM, on the same lattice. The perfect cell's atoms hardly moved. The valence-band top is the perfect cell's highest level, moved by DD-RSH-CAM's step from its k-point to the true top, and the gap of 2.3 eV is DD-RSH-CAM's by our DFT code. DD-RSH-CAM's share of exact exchange falls from 100% at short range to 11% at long range, which is the inverse of the crystal's electronic permittivity, and is half way between at 0.4 Å.", "A charge of +3 isn't counted, since in r²SCAN the last carrier at +3 lies on the host, and is repelled by the defect.", "At each structure's end our DFT code searched for a lower electronic state, with the net spin free. The atoms were held in that search, so it can miss a state that is lower only once they have moved. For the states that count it found none more than 0.03 eV lower.", "Last, this hybrid relaxed the defect straight from each supplied structure. At 0 and −2 that gave the state that counts, whose gain on relaxing is from there.", "With r²SCAN, VASP also relaxed the states that are stable or nearly so in a larger supercell, of 128 atoms whose images lie 15.4 Å apart, and corrected them likewise. That changed their energies by +0.04 eV at +3, +0.09 eV at +2, +0.05 eV at +1, −0.05 eV at 0, −0.01 eV at −1 and +0.15 eV at −2. DD-RSH-CAM wasn't run in that cell, and its energies at those charges are given the same changes. A still larger cell might move a level by up to as much again, either way. Any other charge takes the change of the nearest one that was repeated without a trapped carrier. Where its own electron is spread and not trapped, that state takes the change of the one without it.", "As the Fermi level rises through the gap, the defect's charge seems to go from +3 to +2, then 0, then −2. (+3/+2) isn't settled, and came out 0.16 eV above the valence-band top and 2.15 eV below the conduction-band bottom. (+2/0) lies 1.20 eV above the valence-band top and 1.11 eV below the conduction-band bottom. It takes more than one electron at once (negative U), and there the charge +1 lies 0.26 eV higher. (0/−2) lies 1.82 eV above the valence-band top and 0.49 eV below the conduction-band bottom. It takes more than one electron at once (negative U), and there the charge −1 lies 0.17 eV higher.", "Counting from the valence-band top, the study from r²SCAN's energies, in HSE06's gap of 2.3 eV, has (+3/+2) at 0.08 eV; (+2/0) at 1.00 eV; (0/−2) at 1.73 eV. That puts (+3/+2) 2.18 eV, (+2/0) 1.26 eV and (0/−2) 0.53 eV below HSE06's conduction-band bottom. Not all of that study's levels are settled.", "At a charge of +2, it has 4 P at 2.33 to 2.36 Å. At a charge of +3, with one unpaired electron, it has 4 P at 2.25 to 2.33 Å, and one Ga atom has moved 2.8 Å away from it. At a charge of 0, it has 1 P at 2.29 Å and 4 Ga at 2.36 to 2.59 Å, and one P atom has moved 2.4 Å away from it, and two P have formed a bond of 2.12 Å. At a charge of −2, it has 4 Ga at 2.34 Å, and one P atom has moved 4.0 Å away from it, and two P have formed a bond of 2.26 Å.", "The defect's own relaxation in DD-RSH-CAM gained 0.01 eV at +4, 0.01 eV at +3, 0.00 eV at +2, 0.01 eV at +1, 0.02 eV at 0, 0.01 eV at −1 and 0.02 eV at −2.", "The following capture's numbers are only for information, and aren't settled, since one of its two states isn't counted as stable. The atoms then rearrange, by 19.3 amu^½ Å in mass-weighted distance, and give 1.08 eV to phonons, so the emission peaks at 0.30 eV. Of that relaxation, 0.04 eV is the correction for the cell's size, mostly for the ions' polarisation beyond it. The motion and its forces are only those within the cell. An atom moves by 1.5 Å or more, even to the nearest copy of the final structure. Any error in DD-RSH-CAM's gap passes into these energies. So this capture's relaxation may include a step from one well to another, which one pair of parabolas doesn't describe, and no phonon energy, Huang–Rhys factor, barrier or width is given. That isn't among the levels above, since the state at a charge of +1 misses being stable by 0.26 eV where it comes nearest. In that state, with one unpaired electron, it has 4 P at 2.29 to 2.48 Å and 3 Ga at 2.70 to 2.80 Å. The guest has a host atom's site at a charge of 0 but not at +1, so the zero-phonon line and any relaxation energy include that rearrangement, which a capture may not bring about.", "That near the valence-band top, and at so high a charge, (+3/+2) may not lie in the gap at all, given the error of the correction for the cell's size."]}, "run_times": ["HSE06 single point, with a search for lower states, in our DFT code (54 atoms): 87 s on 8 vCPUs (AMD EPYC).", "HSE06 relaxation, with a search for lower states, in our DFT code, 9 runs (54 to 55 atoms): 44 to 561 s each on 8 vCPUs (AMD EPYC, Intel Xeon).", "HSE06 band edges of the host in our DFT code (2 atoms): 6 s on 16 vCPUs (AMD EPYC).", "DD-RSH-CAM single point, with a search for lower states, in our DFT code (54 atoms): 125 s on 8 vCPUs (AMD EPYC).", "DD-RSH-CAM relaxation, with a search for lower states, in our DFT code, 9 runs (54 to 55 atoms): 57 to 1,044 s each on 8 vCPUs (AMD EPYC, Intel Xeon).", "DD-RSH-CAM band edges of the host in our DFT code (2 atoms): 6 s on 16 vCPUs (AMD EPYC).", "HSE06 relaxation, with a search for lower states, in our DFT code, 2 runs (55 atoms): 11 to 12 s each on one H100.", "HSE06 single point, with a search for lower states, in our DFT code (55 atoms): 9 s on one H100.", "DD-RSH-CAM relaxation, with a search for lower states, in our DFT code, 3 runs (55 atoms): 16 to 17 s each on one H100.", "DD-RSH-CAM single point, with a search for lower states, in our DFT code (55 atoms): 10 s on one H100.", "HSE06 single point of a reference in our DFT code (2 atoms): 7 s on 8 vCPUs (AMD EPYC).", "r²SCAN single point, with a search for lower states, in our DFT code, 5 runs (54 to 55 atoms): 28 to 106 s each on 8 vCPUs (AMD EPYC, AMD EPYC 9755, Intel Xeon).", "r²SCAN single point of a reference in our DFT code (2 atoms): 2 s on 8 vCPUs (AMD EPYC).", "G₀W₀ of the host in our DFT code (2 atoms): 6 s on 16 vCPUs (AMD EPYC).", "G₀W₀ of a doped supercell in our DFT code, 3 runs (55 atoms): 55 to 107 s each on 16 vCPUs (AMD EPYC 9755, Intel Xeon)."]}